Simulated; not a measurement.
{"title": "Selective deposition: Hf(NMe₂)₄ [tetrakis(dimethylamido)hafnium] on a layer of the inhibitor SiMe₃(NMe₂) [(dimethylamino)trimethylsilane] on bare amorphous HfO₂", "layer": {"each_molecule_binds_by": "SiMe₃(NMe₂) → SiC₃H₉* + C₂H₆N*", "molecules_in_the_full_cell": 1, "molecules_per_nm2": 0.8, "note": "The layer is taken as given here, whether or not it would form and last at a process's temperature."}, "notation": "A star marks what is bound to the surface, and an inhibitor's group is written as its formula in square brackets.", "series": [{"series": "Selective deposition: Hf(NMe₂)₄ [tetrakis(dimethylamido)hafnium] on a layer of SiMe₃(NMe₂) [(dimethylamino)trimethylsilane] on each surface", "what_changes": "the surface"}, {"series": "Selective deposition: each precursor on a layer of SiMe₃(NMe₂) [(dimethylamino)trimethylsilane] on bare amorphous HfO₂", "what_changes": "the precursor"}, {"series": "Selective deposition: Hf(NMe₂)₄ [tetrakis(dimethylamido)hafnium] on a layer of each inhibitor on bare amorphous HfO₂", "what_changes": "the inhibitor"}], "method": {"slab": "The slab was cut from a glass that the learned potential PET-MAD-S 1.6 quenched from the melt, and that r²SCAN+rVV10 relaxed to zero stress. Its lower part is held, and carries three split water molecules. That potential placed the water, and annealed the slab, and r²SCAN+rVV10 then chose among several forms. Learned potentials proposed the layer's packing. For this record DFT relaxed all but the 49 held atoms of the slab's 115 (Hf₂₈SiC₅H₂₁NO₅₉), in a periodic cell of 11.05 by 10.82 Å at 92° (1.19 nm²) that is 30 Å high.", "dft": "Plane-wave PAW DFT, with a cutoff of 540 eV (around which the plane waves fade out), the Γ point alone, Gaussian smearing of 0.01 eV and a dipole correction. Each gas is one molecule in a box, at the same cutoff. Structures were converged on r²SCAN+rVV10's own forces, to 0.05 eV/Å, or at worst 0.1, unless a doubt says otherwise, by our optimiser, in which a learned potential only chooses the next point. Each energy is then a single point with a search for lower electronic states, magnetic ones included. The values in HSE06-D3(BJ), optB88-vdW, rev-vdW-DF2 and ωB97M-V are such single points on r²SCAN+rVV10's structures, and not those methods' own minima or saddles.", "search": "The structures were proposed by the potential PET-MAD (PET-MAD-S 1.6, learned from r²SCAN without spin), with D3(BJ) added. For binding, the whole precursor was dropped on the layer from up to 32 starts, and the lowest were briefly annealed with the layer. A reaction's own start counts as bound too, unless the potential's way in to it has a hump that would hinder it. A lower start behind such a hump is noted, or listed as a reaction if it binds by over 1.8 eV. Each search's energies count from the lowest, in DFT, of a few forms of the layer alone, among them any lower one that it had itself made. These reactions were searched, unless a note says otherwise: the sort that is fastest on the clean face and up to two others, at the roomiest places that the layer leaves, and the likeliest of a few sorts of attack on the inhibitor. For each, the precursor was lowered into the layer from up to 32 starts, held with its bonds half made, and annealed. The lowest structures were climbed to saddles, or scanned along those bonds. Where the top was low, the precursor was also drawn back out by stages, to look for a higher point on its way in. DFT then converged the best path's top and its products, but didn't follow the path between them. A saddle has a negative curvature in DFT along the reacting bonds, and may have soft unstable motions besides. Where none was reached, the top is a structure that springs held, without the springs' energy, which can lie above or below the true saddle. Where the way in has a top too, the values are for the one whose free energy at 500 K is estimated to be higher, and each rate takes whichever is higher by its own method and temperature. A second learned potential also annealed some of the best structures, and its structure is used where DFT found that clearly lower. A lower pose or path, or another reaction altogether, may exist.", "states": "All of these are r²SCAN+rVV10's, unless a key names another method. An atom's number is its place in the cell, and a bonded neighbour is any atom within about 1.3 times the sum of the covalent radii, which at a saddle can be a mere contact. Energies count from the surface before the step, with any arriving gas far away. A slab's gap and edges are those of the whole thin slab at its k-points, surface states and underside included, so they aren't the material's own. The dipole is the whole cell's, and is positive where its positive end is on top. The room above a site is the mean distance to the inhibitors' nearest heavy atom from points 1.5, 3 and 4.5 Å above it, each counted up to 6 Å. Positions are those of the precursor and the atoms that hold it, with the vacuum along +z.", "rates": "Rates are by transition-state theory, from each named method's energies on r²SCAN+rVV10's structures, with a value for each temperature. The spread is the range of the methods' logarithms. rev-vdW-DF2 and optB88-vdW are close kin, so their agreement shows little. Gases are ideal, with their translation, rigid rotation, symmetry number and spin. Calculated vibrations are r²SCAN+rVV10's harmonic ones, of the whole molecule and of the surface's light atoms that it engages. A small imaginary one counts as real, and any under 50 cm⁻¹ is raised to that. Estimated vibrations come from a rule of ours, which turns a gas's rigid motions into soft vibrations and is fitted to calculated ones, so their prefactors are only typical ones. On 919 calculated states, most of them outside that fit, it misses the free energy's thermal part by 12% on average (about 13-fold in a rate at 280 °C), and by far more with bulky ligands, so it's shifted to match a like calculated state where there is one. For a bulky precursor that is bonded or reacting on an insulator's layer, that shift instead comes from fits of ours to how tightly its structure is held, made on about 4,000 calculated states. With each face left out in turn, they miss those states' thermal part by 5% on average (about threefold in a rate at 250 °C). They're less sure in the most crowded states, and at a top that is no saddle. Every site is taken to cover 0.2 nm², to match the calculated one, to ignore its neighbours and to trap each molecule that strikes it while it's empty. Desorption follows from that by detailed balance. “At once” marks a constant over kT/h, about 10¹³ s⁻¹, where this theory fails and no spread is given. A reaction's rate is how fast an unreacted site is converted for good, if that were its only reaction. A product can fall back until its by-product leaves, or until a further step uses it up, which is assumed to take a second. Only the time that a site spends unreacted is counted, so a rate can exceed that step's. The rate includes the wait for a molecule, so it can't exceed the collisions, and methods that all reach that limit may still differ on the barrier. Tunnelling, other conformers and a weakly bound molecule's free gliding are left out, so the spread isn't the whole error. These are single steps on an ideal face, and not rates of growth."}, "known_errors": ["This method's transition states missed our check against measurements: r²SCAN+rVV10 put 18 of 19, mostly of small molecules on silicon and metals, lower against the gas than experiments do, and was off by 0.38 eV on average (76% of their mean size, or 3.7 decades in a rate at 250 °C), and rev-vdW-DF2 by 0.30 eV (59%). A second check judged r²SCAN+rVV10's mean errors by pass marks that we fixed beforehand. Its measurements are mostly of small molecules, and its desorptions mostly of weakly bound ones, near 200 K. The 55 free-energy barriers to desorption from metals were 22% off, mostly too high, which passes, but is no better than guessing one value for all (rev-vdW-DF2 was 30% off, mostly too low, and misses). Without Au and Ag r²SCAN+rVV10's error is 32%, which would miss. The 31 on bare oxides and graphite were 18% off, which passes (rev-vdW-DF2 was 29% off, and misses). The 20 prefactors of desorption were 1.5 decades off, mostly too high, which only just passes, but is no better than guessing one value for all. The 16 free-energy barriers to a first reaction on metals were 26% off, mostly too low, which misses (rev-vdW-DF2 was 26% off, mostly too low, and misses). The 14 free-energy barriers to a layer's decomposition on metals were 51% off, mostly too high, which misses, and is no better than guessing one value for all (rev-vdW-DF2 was 50% off, and misses). The worst was four times too high, in a perfect layer that left its fragments no free site, and 3 more layers gave no value. The 10 chances that a precursor reacts at a collision were 4.2 decades off, too high in 8, which misses, and is no better than guessing one value for all (rev-vdW-DF2 was 4.0 decades off, too high in 8, and misses). About half of those references are our estimates from the dose that saturates a face, whereas the calculation is for its best site. The 12 chances that H₂ or CH₄ reacts at a collision with a metal were 1.6 decades off, too high in 12, which passes (rev-vdW-DF2 was 1.0 decades off, too high in 10, and passes). The 43 full layers' densities were 27% off, which misses. On metals the outcome was right for 42 of 43 molecules that react on heating, and 18 of 27 that leave whole, which misses. Another 5 of its slowest cases hadn't ended. No rate was checked for a precursor of Mo, Ru or Hf, on a native oxide, or for any precursor on a layer.", "The layer is one packing in a small periodic cell, on an ideal slab, and a missing molecule repeats in every cell. A real layer has a range of gaps, and boundaries and dirt, and can spread aside to make room. A co-reactant can also change it, as by hydrolysing a silane's remaining ligands. So these numbers don't say whether a real film grows. No barrier in a layer has been checked against a measurement.", "Forty cases on layers were searched again, from another seed and with twice the effort. In r²SCAN+rVV10, 76 bound states moved by 0.06 eV on average (5% of the binding), and three were lower by 0.2 to 0.9 eV. 126 reactions' tops moved by 0.15 eV (13% of their mean distance from the gas's level): 12 were lower by 0.2 to 1.3 eV, and 14 higher by 0.2 to 1.0. So the fastest rate at 250 °C moved over a hundredfold on 17 of 75 faces. Both searches share their potentials and their rules for sites, and can miss the same path.", "Outside the rates, energies are electronic ones, extrapolated to no smearing, with no zero-point, thermal or entropy terms and no spin–orbit coupling. They hold for this slab and coverage, and the slab's size wasn't varied for this case.", "These are calculated steps on ideal slabs, and no forecast of whether or where a film grows, even where the methods agree. A rule that we built on such steps called 22 of 50 published cases of selective deposition rightly (44%), where always saying “no selectivity” gets 25."], "doubts": ["This is one patch of 1.2 nm² of one glass, whose sites differ from each other and from other patches'."], "on_the_full_layer": {"the_layer_alone": {"room_above_the_roomiest_site_Å": 4.8, "gap_eV": {"r²SCAN+rVV10": 2.89, "HSE06-D3(BJ)": 3.84}, "band_edges_from_the_vacuum_eV": {"r²SCAN+rVV10": {"highest_filled": -4.65, "lowest_empty": -1.76}, "HSE06-D3(BJ)": {"highest_filled": -5.23, "lowest_empty": -1.38}}, "dipole_e_Å": 0.24}, "binding": {"value": {"quantity": "adsorption energy of the whole precursor, which is negative where it binds", "eV": {"r²SCAN+rVV10": -2.08, "HSE06-D3(BJ)": -2.11, "optB88-vdW": -1.94, "rev-vdW-DF2": -1.45, "ωB97M-V": -2.38}, "agreement": "The slab's 5 methods with dispersion agree on the sign, and span 0.93 eV, or 45% of r²SCAN+rVV10's value."}, "held_by": "bonding of its Hf to the face's O and bonding of its N to the face's Hf", "shortest_distances_Å": {"its N to the face's Hf": 2.37, "its Hf to the face's O": 2.21}, "height_of_its_Hf_above_the_undisturbed_layer's_highest_heavy_atom_Å": -1.4, "bader_charge_of_the_bound_molecule_e": 0.11}, "reactions": [{"sort": "scission of its Hf–NMe₂ bond", "equation": "Hf(NMe₂)₄ → Hf(NMe₂)₃* + NMe₂*"}, {"sort": "an attack across the Si–O bond that anchors the inhibitor", "equation": "O–[C₃H₉Si]* + Hf(NMe₂)₄ → O–Hf(NMe₂)₃* + [C₃H₉Si]NMe₂", "outcome": "DFT converged a saddle, which in the learned potential leads from the whole precursor to the products. On the way in between the inhibitors, the potential found no hump that lay above both its own top of the reaction and a level 1.1 eV under the gas.", "values": [{"quantity": "energy of the saddle, from the layer and the gas apart", "eV": {"r²SCAN+rVV10": -0.72, "HSE06-D3(BJ)": -0.79, "optB88-vdW": -0.69, "rev-vdW-DF2": -0.27, "ωB97M-V": -1.01}, "agreement": "The slab's 5 methods with dispersion agree on the sign, and span 0.74 eV, or 103% of r²SCAN+rVV10's value."}, {"quantity": "barrier, from the bound precursor to the saddle", "eV": {"r²SCAN+rVV10": 1.36, "HSE06-D3(BJ)": 1.32, "optB88-vdW": 1.25, "rev-vdW-DF2": 1.18, "ωB97M-V": 1.37}, "agreement": "The slab's 5 methods with dispersion span 0.19 eV, or 14% of r²SCAN+rVV10's value."}, {"quantity": "reaction energy with all the products on the surface, from the layer and the gas apart", "eV": {"r²SCAN+rVV10": -2.14, "HSE06-D3(BJ)": -2.3, "optB88-vdW": -2.11, "rev-vdW-DF2": -1.67, "ωB97M-V": -2.42}, "agreement": "The slab's 5 methods with dispersion agree on the sign, and span 0.75 eV, or 35% of r²SCAN+rVV10's value."}, {"quantity": "reaction energy with its last product in the gas, from the layer and the gas apart", "eV": {"r²SCAN+rVV10": -1.21, "HSE06-D3(BJ)": -1.24, "optB88-vdW": -1.07, "rev-vdW-DF2": -0.91, "ωB97M-V": -1.33}, "agreement": "The slab's 5 methods with dispersion agree on the sign, and span 0.42 eV, or 35% of r²SCAN+rVV10's value."}], "states": [{"state": "the reaction's top", "energy_eV": -0.72, "lengths_Å": {"Si94–N118": 1.88, "Hf116–O72": 2.35, "Si94–O72": 2.11, "Hf116–N118": 2.49}, "height_of_its_Hf_above_the_undisturbed_layer's_highest_heavy_atom_Å": -1.3, "other_changes_among_the_surface's_own_bonds": "Hf79–C99 formed", "bonded_neighbours_Å": {"O72": "Si94 2.11, Hf74 2.17, Hf55 2.21, Hf116 2.35", "Si94": "C95 1.87, C103 1.91, C99 1.96, N118 1.88, O72 2.11", "Hf116": "N145 2.03, N136 2.06, N127 2.33, N118 2.49, O77 2.18, O72 2.35", "N118": "C119 1.47, C117 1.48, Si94 1.88, Hf116 2.49"}, "bader_charges_e": {"O72": -1.45, "Si94": 2.97, "Hf116": 2.52, "N118": -1.4}, "gap_eV": {"r²SCAN+rVV10": 2.97, "HSE06-D3(BJ)": 3.92}, "dipole_e_Å": 0.39}, {"state": "the products on the surface", "energy_eV": -2.14, "lengths_Å": {"Si94–N118": 1.73, "Hf116–O72": 2.11, "Si94–O72": 3.88, "Hf116–N118": 4.53}, "height_of_its_Hf_above_the_undisturbed_layer's_highest_heavy_atom_Å": -1.8, "bonded_neighbours_Å": {"O72": "Hf55 2.09, Hf116 2.11, Hf74 2.14", "Si94": "N118 1.73, C95 1.86, C103 1.88, C99 1.90", "Hf116": "N145 2.03, N136 2.04, N127 2.21, O72 2.11, O77 2.22, O66 2.60, C137 2.77", "N118": "C119 1.45, C117 1.45, Si94 1.73"}, "bader_charges_e": {"O72": -1.36, "Si94": 3.01, "Hf116": 2.52, "N118": -1.5}, "gap_eV": {"r²SCAN+rVV10": 2.97, "HSE06-D3(BJ)": 3.92}, "dipole_e_Å": 0.37}, {"state": "the surface without what leaves", "energy_eV": -1.21, "lengths_Å": {"Hf116–O72": 2.14}, "height_of_its_Hf_above_the_undisturbed_layer's_highest_heavy_atom_Å": -1.9, "bonded_neighbours_Å": {"O72": "Hf55 2.08, Hf116 2.14, Hf74 2.14", "Hf116": "N145 2.03, N136 2.05, N127 2.21, O72 2.14, O77 2.26, O66 2.41"}, "bader_charges_e": {"O72": -1.36, "Hf116": 2.53}, "gap_eV": {"r²SCAN+rVV10": 2.8, "HSE06-D3(BJ)": 3.74}, "dipole_e_Å": 0.17}], "positions_Å": {"the reaction's top": "Hf55 5.18 4.13 15.74; O72 5.06 2.74 17.45; Hf73 7.97 0.01 15.44; Hf74 4.62 1.08 16.11; O77 6.37 0.34 16.80; Si94 3.80 2.87 19.14; C95 3.42 1.12 19.67; C99 2.45 3.08 17.74; C103 2.88 4.10 20.26; Hf116 6.95 1.71 18.38; C117 5.87 4.61 19.61; N118 5.54 3.18 19.81; C119 5.66 2.92 21.25; H120 5.18 5.25 20.16; H121 6.88 4.81 19.97; H122 5.84 4.89 18.56; H123 6.71 3.06 21.55; H124 5.37 1.90 21.49; H125 5.06 3.61 21.85; C126 8.83 -0.83 18.04; N127 8.78 0.55 17.54; C128 10.13 1.10 17.71; H129 9.02 -0.87 19.12; H130 7.88 -1.36 17.88; H131 9.64 -1.41 17.57; H132 10.24 2.04 17.17; H133 10.89 0.41 17.33; H134 10.35 1.29 18.77; C135 8.67 3.98 17.57; N136 8.34 3.19 18.73; C137 9.13 3.61 19.86; H138 8.36 5.03 17.69; H139 8.18 3.59 16.67; H140 9.76 3.99 17.37; H141 10.21 3.45 19.67; H142 9.02 4.69 20.06; H143 8.87 3.07 20.77; C144 6.05 -0.92 19.77; N145 6.78 0.33 19.86; C146 7.58 0.36 21.07; H147 5.54 -1.00 18.81; H148 6.73 -1.78 19.86; H149 5.30 -1.02 20.57; H150 8.20 1.26 21.12; H151 6.95 0.35 21.98; H152 8.25 -0.50 21.13"}}], "rates": {"celsius": [150, 250, 350], "gas_pressure_Pa": 10, "log10_collisions_with_a_site_per_second": [4.1, 4.1, 4.0], "the_whole_molecule": {"vibrations": "estimated", "entropy_of_adsorption_J_per_mol_K_at_250_C_and_1_bar": -320, "desorption": {"log10_prefactor_per_second_at_250_C": 24.6, "arrhenius_activation_energy_eV_at_250_C": {"r²SCAN+rVV10": 1.93, "rev-vdW-DF2": 1.3, "optB88-vdW": 1.8, "HSE06-D3(BJ)": 1.97, "ωB97M-V": 2.24}, "log10_rate_constant_per_second": {"r²SCAN+rVV10": [1.5, 6.0, 8.9], "rev-vdW-DF2": [9.0, 12.0, "at once"], "optB88-vdW": [3.2, 7.3, 10.0], "HSE06-D3(BJ)": [1.1, 5.6, 8.7], "ωB97M-V": [-2.1, 3.0, 6.5], "spread": [11.1, 9.0, null]}}, "log10_share_of_sites_taken_if_it_did_not_react": {"r²SCAN+rVV10": [0.0, -1.9, -4.9], "rev-vdW-DF2": [-4.9, -7.9, -10.0], "optB88-vdW": [0.0, -3.2, -6.0], "HSE06-D3(BJ)": [0.0, -1.6, -4.6], "ωB97M-V": [0.0, 0.0, -2.4], "spread": [4.9, 7.9, 7.6]}}, "reactions": [{"equation": "O–[C₃H₉Si]* + Hf(NMe₂)₄ → O–Hf(NMe₂)₃* + [C₃H₉Si]NMe₂, where the inhibitor's group is in square brackets", "vibrations": "calculated and estimated", "over_its_transition_state_from_the_bound_molecule": {"log10_prefactor_per_second_at_250_C": 12.0, "arrhenius_activation_energy_eV_at_250_C": {"r²SCAN+rVV10": 1.37, "rev-vdW-DF2": 1.19, "optB88-vdW": 1.26, "HSE06-D3(BJ)": 1.33, "ωB97M-V": 1.38}, "log10_rate_constant_per_second": {"r²SCAN+rVV10": [-4.3, -1.2, 0.9], "rev-vdW-DF2": [-2.1, 0.6, 2.4], "optB88-vdW": [-3.0, -0.2, 1.8], "HSE06-D3(BJ)": [-3.9, -0.8, 1.2], "ωB97M-V": [-4.4, -1.3, 0.9], "spread": [2.3, 1.9, 1.5]}}, "log10_reverse_rate_constant_per_second": {"r²SCAN+rVV10": [-6.6, -3.2, -1.0], "rev-vdW-DF2": [-6.3, -3.0, -0.8], "optB88-vdW": [-6.7, -3.3, -1.0], "HSE06-D3(BJ)": [-7.7, -4.1, -1.7], "ωB97M-V": [-6.4, -3.1, -0.8], "spread": [1.4, 1.1, 0.9]}, "desorption_of_its_by_product": {"log10_prefactor_per_second_at_250_C": 20.9, "arrhenius_activation_energy_eV_at_250_C": {"r²SCAN+rVV10": 0.81, "optB88-vdW": 0.94, "HSE06-D3(BJ)": 0.95, "ωB97M-V": 0.98}, "log10_rate_constant_per_second": {"r²SCAN+rVV10": [11.1, 13.0, "at once"], "rev-vdW-DF2": ["at once", "at once", "at once"], "optB88-vdW": [9.7, 11.9, "at once"], "HSE06-D3(BJ)": [9.5, 11.7, "at once"], "ωB97M-V": [9.2, 11.5, 13.0]}}, "log10_chance_that_a_colliding_molecule_reacts_before_it_leaves": {"r²SCAN+rVV10": [-5.8, -7.1, -8.0], "rev-vdW-DF2": [-11.2, -11.4, -11.6], "optB88-vdW": [-6.2, -7.4, -8.3], "HSE06-D3(BJ)": [-5.0, -6.5, -7.4], "ωB97M-V": [-2.3, -4.3, -5.6], "spread": [8.9, 7.1, 6.0]}, "log10_rate_per_site_per_second": {"r²SCAN+rVV10": [-4.3, -3.1, -4.0], "rev-vdW-DF2": [-7.0, -7.4, -7.6], "optB88-vdW": [-3.1, -3.4, -4.2], "HSE06-D3(BJ)": [-3.9, -2.4, -3.4], "ωB97M-V": [-4.4, -1.3, -1.6], "spread": [3.9, 6.1, 6.0]}}]}}, "run_times": ["annealing of the layer with the learned potential PET-MAD and D3(BJ) (115 atoms): 372 s on 16 vCPUs (AMD EPYC).", "search for the precursor's poses on the layer with the learned potential PET-MAD and D3(BJ) (152 atoms): 1,163 s on 16 vCPUs (AMD EPYC).", "search for the precursor's reaction in the layer with the learned potential PET-MAD and D3(BJ), 2 runs (152 atoms): 3,140 to 3,468 s each on 16 vCPUs (AMD EPYC, Intel Xeon).", "r²SCAN+rVV10 relaxation of a molecule in the DFT code, with the learned potential PET-MAD choosing the steps (37 atoms): 101 s on 16 vCPUs (AMD EPYC).", "r²SCAN+rVV10 single point of a molecule in the DFT code, with a search for lower electronic states (37 atoms): 54 s on 16 vCPUs (AMD EPYC).", "r²SCAN+rVV10 relaxation, with the learned potential PET-MAD choosing the steps, 7 runs (115 to 152 atoms): 80 to 219 s each on 16 vCPUs (Intel Xeon).", "anneals by molecular dynamics, and relaxations with a learned potential, and not DFT, 4 runs (152 atoms): 143 to 185 s each on one shared H100.", "r²SCAN+rVV10 single point, with a search for lower electronic states, 7 runs (115 to 152 atoms): 120 to 481 s each on 16 vCPUs (AMD EPYC, Intel Xeon).", "r²SCAN+rVV10 held relaxation, with the learned potential PET-MAD choosing the steps (152 atoms): 197 s on 16 vCPUs (Intel Xeon).", "r²SCAN+rVV10 search for a saddle in the DFT code, with the learned potential PET-MAD choosing the steps (152 atoms): 121 s on 16 vCPUs (AMD EPYC).", "r²SCAN+rVV10 relaxation of a molecule in the DFT code, with the learned potential PET-MAD choosing the steps (22 atoms): 199 s on 8 vCPUs (Intel Xeon).", "r²SCAN+rVV10 single point of a molecule in the DFT code, with a search for lower electronic states (22 atoms): 129 s on 8 vCPUs (Intel Xeon).", "rev-vdW-DF2 single point, with a search for lower electronic states (115 atoms): 91 s on 16 vCPUs (AMD EPYC).", "optB88-vdW single point, with a search for lower electronic states (115 atoms): 89 s on 16 vCPUs (AMD EPYC).", "HSE06-D3(BJ) single point, with a search for lower electronic states (115 atoms): 935 s on 16 vCPUs (Intel Xeon).", "ωB97M-V single point, with a search for lower electronic states (115 atoms): 1,937 s on 16 vCPUs (AMD EPYC).", "rev-vdW-DF2 single point of a molecule in the DFT code, with a search for lower electronic states (37 atoms): 31 s on 16 vCPUs (AMD EPYC).", "optB88-vdW single point of a molecule in the DFT code, with a search for lower electronic states (37 atoms): 23 s on 16 vCPUs (AMD EPYC).", "HSE06-D3(BJ) single point of a molecule in the DFT code, with a search for lower electronic states (37 atoms): 22 s on one H200.", "ωB97M-V single point of a molecule in the DFT code, with a search for lower electronic states (37 atoms): 55 s on one H200.", "rev-vdW-DF2 single point of a molecule in the DFT code, with a search for lower electronic states (22 atoms): 109 s on 8 vCPUs (Intel Xeon).", "optB88-vdW single point of a molecule in the DFT code, with a search for lower electronic states (22 atoms): 103 s on 8 vCPUs (Intel Xeon).", "HSE06-D3(BJ) single point of a molecule in the DFT code, with a search for lower electronic states (22 atoms): 71 s on 16 vCPUs (Intel Xeon).", "ωB97M-V single point of a molecule in the DFT code, with a search for lower electronic states (22 atoms): 75 s on 16 vCPUs (AMD EPYC).", "rev-vdW-DF2 single points on 6 structures in the DFT code, with a search for lower electronic states (152 atoms): 587 s on 16 vCPUs (Intel Xeon).", "optB88-vdW single points on 6 structures in the DFT code, with a search for lower electronic states (152 atoms): 468 s on 16 vCPUs (AMD EPYC).", "HSE06-D3(BJ) single points on 6 structures in the DFT code, with a search for lower electronic states (152 atoms): 3,381 s on 16 vCPUs (AMD EPYC).", "ωB97M-V single points on 6 structures in the DFT code, with a search for lower electronic states (152 atoms): 25,830 s on 16 vCPUs (Intel Xeon).", "r²SCAN+rVV10 force constants by finite differences in the DFT code, 6 runs (37 to 152 atoms): 1,229 to 2,400 s each on 16 vCPUs (AMD EPYC, Intel Xeon)."]}